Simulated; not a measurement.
{"formula": "Hf3Zr3In2", "space_group": "Pmmm", "property": "relaxed structure and formation energy", "method": {"name": "r²SCAN", "program": "dft", "known_error": "On alloys and other crystals with few anions or none in our tests, it missed measured formation enthalpies by 0.05 eV per atom and volumes by 1.5% on average. Its competing phases and elements may have used any of our builds. Put on one zero, their energies agreed within 0.13 meV per atom in nine of ten, but about one magnetic run in fifty ended in another state."}, "notes": ["A learned potential took the relaxation's first steps, and DFT finished it. No distortion of lower symmetry was looked for, except any that an order of spins or orbitals brings, so the crystal may be unstable against one.", "The values with spin–orbit coupling rest on a further run, with no atom moved. All the others leave it out.", "The hull is built from a list of measured and predicted phases of these elements, in the same method. Most of those were relaxed by a learned potential and then loosely by DFT, which in a few left the potential's cell as it was.", "In our tests the cohesive energies of 22 transition metals missed by 0.4 eV per atom on average, and a compound carries its elements' errors in proportion.", "The states at the Fermi level are averaged over about 0.1 eV.", "A label such as Hf1 counts that element's sites, in the structure's order.", "The formation energy is relative to hcp Hf, ω-Zr (lower in r²SCAN than its usual form) and tetragonal In."], "values": {"formation_energy_eV_per_atom": -0.237, "energy_above_hull_meV_per_atom": 6, "cohesive_energy_eV_per_atom": 5.36, "band_gap_eV": 0.0, "states_at_fermi_level_per_eV_per_atom": 0.72, "unenhanced_sommerfeld_coefficient_mJ_per_K2_per_mol_of_atoms": 1.7, "density_g_per_cm3": 9.85, "volume_Å3_per_atom": 21.89, "magnetic_order": "none", "formation_energy_with_spin_orbit_eV_per_atom": -0.238, "band_gap_with_spin_orbit_eV": 0.0, "states_at_fermi_level_with_spin_orbit_per_eV_per_atom": 0.74, "dimensions_of_bonding": 3, "is_polar": false, "nearest_neighbours_Å": {"Hf–Hf": 3.13, "Hf–Zr": 3.13, "Zr–In": 3.13, "Zr–Zr": 3.14}, "neighbours": {"Hf1": "4 Hf at 3.13 Å, 4 In at 3.13 Å and 4 Zr at 3.14 Å [cuboctahedron]", "Hf2": "2 Hf at 3.13 Å, 6 Zr (2 at 3.13 and 4 at 3.15 Å) and 4 In at 3.14 Å [cuboctahedron]", "Zr1": "4 Zr at 3.14 Å, 4 In at 3.15 Å and 4 Hf at 3.15 Å [cuboctahedron]", "Zr2": "8 Hf (4 at 3.13 and 4 at 3.14 Å) and 4 In at 3.13 Å [cuboctahedron]", "Zr3": "4 In at 3.14 Å, 4 Zr at 3.14 Å and 4 Hf at 3.15 Å [cuboctahedron]", "In": "6 Zr (2 at 3.13, 2 at 3.14 and 2 at 3.15 Å) and 6 Hf (2 at 3.13 and 4 at 3.14 Å) [cuboctahedron]"}, "lowest_mixture_of_other_formulas": [{"formula": "Zr5In3", "space_group": "I4/mcm", "share_of_atoms": 0.6, "formation_energy_eV_per_atom": -0.375, "structure_is_by_analogy": true}, {"formula": "Hf", "share_of_atoms": 0.3}, {"formula": "Hf3In", "space_group": "I4/mmm", "share_of_atoms": 0.1, "formation_energy_eV_per_atom": -0.185, "structure_is_by_analogy": true}], "energy_above_that_mixture_meV_per_atom": 6}, "structure": {"cell": {"a": 4.442, "b": 4.45, "c": 8.862}, "sites": [["Hf", "1a", 0, 0, 0], ["Hf", "2s", 0.5, 0, 0.2481], ["Zr", "1c", 0, 0, 0.5], ["Zr", "1f", 0.5, 0.5, 0], ["Zr", "1h", 0.5, 0.5, 0.5], ["In", "2r", 0, 0.5, 0.2492]], "relaxed_in": "r²SCAN", "before_relaxation": {"source": "a calculated one from the Alexandria database", "space_group": "Pmmm", "cell": {"a": 4.451, "b": 4.467, "c": 8.87}, "sites": [["Hf", "1a", 0, 0, 0], ["Hf", "2s", 0.5, 0, 0.2483], ["Zr", "1c", 0, 0, 0.5], ["Zr", "1f", 0.5, 0.5, 0], ["Zr", "1h", 0.5, 0.5, 0.5], ["In", "2r", 0, 0.5, 0.2494]]}}, "notes_on_the_results": {"notes": ["No lower state came from starting with parallel or opposed spins."]}, "run_times": {"relaxation_and_ground_state": ["The learned potential PET-MAD, first guess at the structure, which DFT may not use (8 atoms): 13 s on 4 vCPUs (Intel Xeon).", "r²SCAN single point, 19 runs (8 atoms): from 12 s (180 k-points, light settings) to 35 s (180 k-points, spin-polarised, light settings) on 4 vCPUs (AMD EPYC), summing to 6.2 min.", "r²SCAN single point, 2 runs (16 atoms, spin-polarised, light settings): 19 s (108 k-points) and 23 s (90 k-points) on 16 vCPUs (AMD EPYC).", "r²SCAN relaxation (8 atoms, 216 k-points, 4 steps): 10 s on 16 vCPUs (AMD EPYC).", "r²SCAN single point with band energies (8 atoms, 280 k-points, bands at 246 k-points): 12 s on 16 vCPUs (AMD EPYC).", "r²SCAN single point with density of states (8 atoms, 120 k-points, 960-point k-mesh for the density of states): 13 s on 16 vCPUs (AMD EPYC).", "r²SCAN+SOC single point with density of states (8 atoms, 120 k-points, 960-point k-mesh for the density of states): 32 s on 16 vCPUs (AMD EPYC).", "Together these used 55 vCPU-minutes."]}}